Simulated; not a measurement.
{"formula": "K2FeP2S6", "space_group": "P2_1/c", "property": "infrared spectrum", "method": {"name": "r²SCAN, from the harmonic vibrations at Γ and the Born charges, with those charges from Berry phases, and with the electronic permittivity in HSE06", "program": "dft", "known_error": "In our tests of r²SCAN on 200 measured infrared and Raman lines of 41 crystals, half of the frequencies were within 1.6% and nine in ten within 7%, soft ones worst, but no intensity was compared with a measurement; none of those tests was on a magnet."}, "notes": ["In our tests HSE06's electronic permittivity was 5% below the measured one in MnO, and 7 to 25% below PBEsol+U's in four oxides.", "By symmetry, the optical modes are 15Ag + 15Bg, seen in Raman spectra alone; and 17Au + 16Bu, seen in infrared spectra alone.", "Only a few kinds of bond are examined in naming a mode's motion, so it may also stretch others.", "The lines are at their harmonic, transverse frequencies. Stability away from Γ wasn't calculated. Intensities are areas, averaged over directions and for a mole of the formula as it's written. A relative one has the largest as 100, and is null where symmetry forbids the line. Brackets give the direction of the field that is absorbed. Only the main shares of the kinetic energy are given.", "The remaining notes are on the crystal's structure and ground state.", "r²SCAN can choose the wrong magnetic order, or give one to a crystal that really has none."], "caution": "The crystal's structure or ground state is in some doubt; see the notes after the results.", "values": {"infrared_active_lines": 33, "strongest_line_cm-1": 587, "its_intensity_km_per_mol": 1495, "total_intensity_km_per_mol": 3158, "highest_polar_longitudinal_frequency_cm-1": 641, "lines": [{"frequency_cm-1": 25, "symmetry": "Bg", "relative_intensity": null, "raman_active": true, "kinetic_energy": "S 79%, K 15%", "motion": "turns P₂S₆ groups"}, {"frequency_cm-1": 33, "symmetry": "Ag", "relative_intensity": null, "raman_active": true, "kinetic_energy": "S 67%, K 26%", "motion": "turns P₂S₆ groups"}, {"frequency_cm-1": 34, "symmetry": "Au (∥ b)", "relative_intensity": 0, "raman_active": false, "kinetic_energy": "S 57%, Fe 19%, P 18%", "motion": "shifts P₂S₆ groups"}, {"frequency_cm-1": 37, "symmetry": "Au (∥ b)", "relative_intensity": 0, "raman_active": false, "kinetic_energy": "S 54%, P 18%, Fe 17%", "motion": "shifts P₂S₆ groups"}, {"frequency_cm-1": 51, "symmetry": "Ag", "relative_intensity": null, "raman_active": true, "kinetic_energy": "K 72%, S 26%"}, {"frequency_cm-1": 58, "symmetry": "Bu (⊥ b)", "relative_intensity": 4, "raman_active": false, "kinetic_energy": "K 68%, S 20%"}, {"frequency_cm-1": 60, "symmetry": "Au (∥ b)", "relative_intensity": 0, "raman_active": false, "kinetic_energy": "K 91%"}, {"frequency_cm-1": 62, "symmetry": "Bg", "relative_intensity": null, "raman_active": true, "kinetic_energy": "K 82%, S 17%"}, {"frequency_cm-1": 70, "symmetry": "Bu (⊥ b)", "relative_intensity": 0, "raman_active": false, "kinetic_energy": "S 32%, K 32%, Fe 28%"}, {"frequency_cm-1": 74, "symmetry": "Ag", "relative_intensity": null, "raman_active": true, "kinetic_energy": "K 90%"}, {"frequency_cm-1": 79, "symmetry": "Bu (⊥ b)", "relative_intensity": 2, "raman_active": false, "kinetic_energy": "K 70%, S 20%"}, {"frequency_cm-1": 86, "symmetry": "Au (∥ b)", "relative_intensity": 4, "raman_active": false, "kinetic_energy": "K 66%, S 22%"}, {"frequency_cm-1": 94, "symmetry": "Ag", "relative_intensity": null, "raman_active": true, "kinetic_energy": "K 73%, S 27%"}, {"frequency_cm-1": 97, "symmetry": "Bg", "relative_intensity": null, "raman_active": true, "kinetic_energy": "K 97%"}, {"frequency_cm-1": 105, "symmetry": "Bg", "relative_intensity": null, "raman_active": true, "kinetic_energy": "S 63%, K 33%", "motion": "turns P₂S₆ groups"}, {"frequency_cm-1": 109, "symmetry": "Bu (⊥ b)", "relative_intensity": 2, "raman_active": false, "kinetic_energy": "S 48%, K 42%"}, {"frequency_cm-1": 109, "symmetry": "Au (∥ b)", "relative_intensity": 5, "raman_active": false, "kinetic_energy": "K 51%, S 44%"}, {"frequency_cm-1": 112, "symmetry": "Ag", "relative_intensity": null, "raman_active": true, "kinetic_energy": "S 90%", "motion": "turns P₂S₆ groups"}, {"frequency_cm-1": 112, "symmetry": "Bu (⊥ b)", "relative_intensity": 0, "raman_active": false, "kinetic_energy": "S 53%, K 29%"}, {"frequency_cm-1": 115, "symmetry": "Au (∥ b)", "relative_intensity": 0, "raman_active": false, "kinetic_energy": "Fe 34%, S 34%, K 30%"}, {"frequency_cm-1": 119, "symmetry": "Bg", "relative_intensity": null, "raman_active": true, "kinetic_energy": "S 94%", "motion": "turns P₂S₆ groups"}, {"frequency_cm-1": 123, "symmetry": "Au (∥ b)", "relative_intensity": 0, "raman_active": false, "kinetic_energy": "S 55%, Fe 41%"}, {"frequency_cm-1": 124, "symmetry": "Bu (⊥ b)", "relative_intensity": 0, "raman_active": false, "kinetic_energy": "Fe 47%, S 40%"}, {"frequency_cm-1": 128, "symmetry": "Bg", "relative_intensity": null, "raman_active": true, "kinetic_energy": "K 63%, S 36%"}, {"frequency_cm-1": 128, "symmetry": "Ag", "relative_intensity": null, "raman_active": true, "kinetic_energy": "S 71%, K 28%", "motion": "turns P₂S₆ groups"}, {"frequency_cm-1": 133, "symmetry": "Bu (⊥ b)", "relative_intensity": 5, "raman_active": false, "kinetic_energy": "Fe 64%"}, {"frequency_cm-1": 133, "symmetry": "Au (∥ b)", "relative_intensity": 0, "raman_active": false, "kinetic_energy": "Fe 66%"}, {"frequency_cm-1": 150, "symmetry": "Bu (⊥ b)", "relative_intensity": 2, "raman_active": false, "kinetic_energy": "S 76%, Fe 16%", "motion": "bends P₂S₆ groups"}, {"frequency_cm-1": 152, "symmetry": "Au (∥ b)", "relative_intensity": 0, "raman_active": false, "kinetic_energy": "S 69%", "motion": "bends P₂S₆ groups"}, {"frequency_cm-1": 176, "symmetry": "Ag", "relative_intensity": null, "raman_active": true, "kinetic_energy": "S 90%", "motion": "bends P₂S₆ groups"}, {"frequency_cm-1": 177, "symmetry": "Bg", "relative_intensity": null, "raman_active": true, "kinetic_energy": "S 93%", "motion": "bends P₂S₆ groups"}, {"frequency_cm-1": 177, "symmetry": "Bu (⊥ b)", "relative_intensity": 23, "raman_active": false, "kinetic_energy": "Fe 63%, S 32%", "motion": "stretches Fe–S"}, {"frequency_cm-1": 177, "symmetry": "Au (∥ b)", "relative_intensity": 0, "raman_active": false, "kinetic_energy": "Fe 63%, S 34%", "motion": "stretches Fe–S"}, {"frequency_cm-1": 183, "symmetry": "Ag", "relative_intensity": null, "raman_active": true, "kinetic_energy": "S 94%", "motion": "bends P₂S₆ groups"}, {"frequency_cm-1": 184, "symmetry": "Bg", "relative_intensity": null, "raman_active": true, "kinetic_energy": "S 92%", "motion": "bends P₂S₆ groups"}, {"frequency_cm-1": 192, "symmetry": "Au (∥ b)", "relative_intensity": 0, "raman_active": false, "kinetic_energy": "S 80%", "motion": "bends P₂S₆ groups"}, {"frequency_cm-1": 192, "symmetry": "Bu (⊥ b)", "relative_intensity": 0, "raman_active": false, "kinetic_energy": "S 81%", "motion": "bends P₂S₆ groups"}, {"frequency_cm-1": 211, "symmetry": "Au (∥ b)", "relative_intensity": 1, "raman_active": false, "kinetic_energy": "S 88%", "motion": "bends P₂S₆ groups"}, {"frequency_cm-1": 217, "symmetry": "Bu (⊥ b)", "relative_intensity": 0, "raman_active": false, "kinetic_energy": "S 88%", "motion": "bends P₂S₆ groups"}, {"frequency_cm-1": 231, "symmetry": "Ag", "relative_intensity": null, "raman_active": true, "kinetic_energy": "S 92%", "motion": "bends P₂S₆ groups"}, {"frequency_cm-1": 232, "symmetry": "Bg", "relative_intensity": null, "raman_active": true, "kinetic_energy": "S 91%", "motion": "bends P₂S₆ groups"}, {"frequency_cm-1": 244, "symmetry": "Ag", "relative_intensity": null, "raman_active": true, "kinetic_energy": "S 77%, P 23%", "motion": "bends P₂S₆ groups"}, {"frequency_cm-1": 250, "symmetry": "Bg", "relative_intensity": null, "raman_active": true, "kinetic_energy": "S 76%, P 24%", "motion": "bends P₂S₆ groups"}, {"frequency_cm-1": 250, "symmetry": "Bu (⊥ b)", "relative_intensity": 7, "raman_active": false, "kinetic_energy": "S 85%", "motion": "bends P₂S₆ groups"}, {"frequency_cm-1": 253, "symmetry": "Au (∥ b)", "relative_intensity": 0, "raman_active": false, "kinetic_energy": "S 86%", "motion": "bends P₂S₆ groups"}, {"frequency_cm-1": 272, "symmetry": "Bg", "relative_intensity": null, "raman_active": true, "kinetic_energy": "S 79%, P 20%", "motion": "bends P₂S₆ groups"}, {"frequency_cm-1": 275, "symmetry": "Ag", "relative_intensity": null, "raman_active": true, "kinetic_energy": "S 80%, P 20%", "motion": "bends P₂S₆ groups"}, {"frequency_cm-1": 277, "symmetry": "Au (∥ b)", "relative_intensity": 0, "raman_active": false, "kinetic_energy": "S 54%, P 41%", "motion": "bends P₂S₆ groups"}, {"frequency_cm-1": 279, "symmetry": "Bu (⊥ b)", "relative_intensity": 11, "raman_active": false, "kinetic_energy": "S 55%, P 41%", "motion": "bends P₂S₆ groups"}, {"frequency_cm-1": 386, "symmetry": "Bg", "relative_intensity": null, "raman_active": true, "kinetic_energy": "S 79%, P 21%", "motion": "stretches P–P"}, {"frequency_cm-1": 388, "symmetry": "Ag", "relative_intensity": null, "raman_active": true, "kinetic_energy": "S 78%, P 22%", "motion": "stretches P–P"}, {"frequency_cm-1": 449, "symmetry": "Bu (⊥ b)", "relative_intensity": 8, "raman_active": false, "kinetic_energy": "S 78%, P 22%", "motion": "stretches P–S symmetrically"}, {"frequency_cm-1": 450, "symmetry": "Au (∥ b)", "relative_intensity": 2, "raman_active": false, "kinetic_energy": "S 78%, P 21%", "motion": "stretches P–S symmetrically"}, {"frequency_cm-1": 550, "symmetry": "Bg", "relative_intensity": null, "raman_active": true, "kinetic_energy": "P 73%, S 27%", "motion": "stretches P–S"}, {"frequency_cm-1": 551, "symmetry": "Ag", "relative_intensity": null, "raman_active": true, "kinetic_energy": "P 73%, S 27%", "motion": "stretches P–S"}, {"frequency_cm-1": 575, "symmetry": "Ag", "relative_intensity": null, "raman_active": true, "kinetic_energy": "P 62%, S 37%", "motion": "stretches P–S antisymmetrically"}, {"frequency_cm-1": 582, "symmetry": "Bg", "relative_intensity": null, "raman_active": true, "kinetic_energy": "P 62%, S 38%", "motion": "stretches P–S antisymmetrically"}, {"frequency_cm-1": 584, "symmetry": "Ag", "relative_intensity": null, "raman_active": true, "kinetic_energy": "P 66%, S 34%", "motion": "stretches P–S antisymmetrically"}, {"frequency_cm-1": 587, "symmetry": "Bu (⊥ b)", "relative_intensity": 100, "raman_active": false, "kinetic_energy": "P 61%, S 39%", "motion": "stretches P–S antisymmetrically"}, {"frequency_cm-1": 587, "symmetry": "Bg", "relative_intensity": null, "raman_active": true, "kinetic_energy": "P 67%, S 33%", "motion": "stretches P–S antisymmetrically"}, {"frequency_cm-1": 593, "symmetry": "Au (∥ b)", "relative_intensity": 6, "raman_active": false, "kinetic_energy": "P 61%, S 39%", "motion": "stretches P–S antisymmetrically"}, {"frequency_cm-1": 595, "symmetry": "Au (∥ b)", "relative_intensity": 17, "raman_active": false, "kinetic_energy": "P 60%, S 40%", "motion": "stretches P–S antisymmetrically"}, {"frequency_cm-1": 609, "symmetry": "Bu (⊥ b)", "relative_intensity": 7, "raman_active": false, "kinetic_energy": "P 58%, S 41%", "motion": "stretches P–S antisymmetrically"}]}, "structure": {"cell": {"a": 6.042, "b": 12.295, "c": 8.55, "beta": 121.59}, "sites": [["K", "4e", 0.3224, 0.1885, 0.5377], ["Fe", "2a", 0, 0, 0], ["P", "4e", 0.346, 0.5325, 0.3654], ["S", "4e", 0.0696, 0.0841, 0.7566], ["S", "4e", 0.1984, 0.663, 0.4244], ["S", "4e", 0.4493, 0.0601, 0.2576]], "relaxed_in": "r²SCAN", "starting_structure": "a measured one from the Crystallography Open Database"}, "ground_state": {"method": "r²SCAN", "program": "dft", "energy_above_hull_meV_per_atom": 0, "magnetic_order": "antiferromagnetic"}, "notes_on_the_results": {"notes": ["The Born charges, as means over directions and each element's atoms, are 1.32 for K, 1.66 for Fe, 2.18 for P and −1.44 for S. A line's dipole needn't follow from the mean Born charges, since their principal values run from 0.78 to 2.85 for Fe, from 0.79 to 4.09 for P and from −2.90 to −0.64 for S.", "The remaining notes are on the crystal's structure and ground state.", "Without a U, the gap in r²SCAN of a compound with moments on an open d shell can be several times too narrow."]}, "run_times": {"this_property": ["r²SCAN finite-difference Γ-point phonons with their ground state (44 atoms, 24 k-points, spin-polarised): 48 min on 16 vCPUs (Intel Xeon).", "r²SCAN single point with Berry-phase polarisation, 34 runs (44 atoms, 60 k-points, spin-polarised): 56 s to 6.1 min each on 16 vCPUs, summing to 2.0 h.", "HSE06 single point (44 atoms, 8 k-points, spin-polarised): 3.4 min on 16 vCPUs (Intel Xeon).", "HSE06 DFPT permittivity and Born charges with their ground state (44 atoms, 8 k-points, further k-points of its own for the field's response, spin-polarised): 22 min on 32 vCPUs (Intel Xeon).", "Together these used 57 vCPU-hours."]}}